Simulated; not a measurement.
{"formula": "Nb4GeC2S", "space_group": "P-6m2", "property": "optical response and colour of a metal", "method": {"name": "r²SCAN", "program": "dft", "known_error": "In our tests on 21 metals, its reflectance near 633 nm missed the measured one by 4 percentage points in the median, but by 19 to 28 in copper, TiN and AuAl₂, and in an earlier test by 38 in VN."}, "notes": ["The spectrum is that of independent particles, without local fields or spin–orbit coupling. The free electrons' damping isn't calculated, but taken as 0.1 eV. The transitions between bands are smeared by 0.1 eV, and their lifetimes, which would smooth peaks and dips, are left out.", "A reflectance is a flat surface's at normal incidence, and the colour is that of its mirror reflection in daylight. They and ε are means over polarisations. The film is free-standing and has that mean ε, and the sunlight is AM1.5G. The sphere is far smaller than the wavelength, and a value for a range is a mean over photon energy.", "The lowest plasmon is taken as the first energy at which ε₁ rises through zero with an ε₂ under 2, or under 5 if that zero is sharp. The strongest peak of energy loss can lie far higher. Over 8 eV ε₁ often grazes zero, so the plasmon can be many eV wide, and another zero could have counted. Its energy hasn't been tested against measurement."], "values": {"unscreened_plasma_energy_of_free_electrons_eV": 4.74, "least_unscreened_plasma_energy_over_polarisations_eV": 4.63, "polarisation_of_plasmon_and_onset": "none, as they are those of the mean ε", "lowest_plasmon_eV": 21.71, "interband_onset_eV": null, "reflectance_percent": {"450 nm": 47, "550 nm": 54, "633 nm": 58, "650 nm": 59}, "permittivity_at_633_nm": {"ε1": -4.6, "ε2": 19}, "interband_ε2": {"0.5 eV": 52, "0.75 eV": 44, "1 eV": 39, "1.25 eV": 49, "1.5 eV": 38, "2 eV": 19, "3 eV": 13, "5 eV": 10}, "plasmonic_quality_−ε1/ε2_at_633_nm": 0.24, "colour_CIELAB": {"L*": 79, "a*": 0, "b*": 7, "C*": 7}, "sunlight_absorbed_by_an_opaque_piece_percent": 39, "daylight_through_a_10_nm_film_percent": 25, "width_of_hyperbolic_range_eV": 0.0, "absorption_of_a_small_sphere_in_water_um2_per_um3": {"400 to 700 nm": 17, "700 to 1350 nm": 3.7}, "mean_interband_ε2_from_800_to_2500_nm": 45}, "structure": {"cell": {"a": 3.305, "c": 11.905}, "sites": [["Nb", "2g", 0, 0, 0.3506], ["Nb", "2h", "1/3", "2/3", 0.1628], ["Ge", "1a", 0, 0, 0], ["C", "2i", "2/3", "1/3", 0.2567], ["S", "1d", "1/3", "2/3", 0.5]], "relaxed_in": "r²SCAN", "starting_structure": "a calculated one from the Open Quantum Materials Database"}, "ground_state": {"method": "r²SCAN", "program": "dft", "energy_above_hull_meV_per_atom": 22, "magnetic_order": "none"}, "notes_on_the_results": {"notes": ["The free electrons' plasma energy is 4.74 eV (4.8 across c and 4.6 along c). The mean ε₁ first rises through zero at 0.90 eV, but with an ε₂ of 39 that is too damped to count as a plasmon. The lowest zero that is sharp, or has little loss, is the plasmon at 21.71 eV.", "Up to 8 eV, the mean ε₂ of the transitions between bands has local peaks of 52 at 0.6 eV, 50 at 1.3 eV and 13 at 4.4 eV. It is already over 1 at 0.3 eV, the lowest energy that is looked at, so no onset is given. A clear window, in which it stays under 1 just above the plasmon, is looked for only where the plasmon lies under 5 eV.", "At 633 nm, depending on the polarisation, it reflects 55% across c and 63% along c, a contrast of 8 points.", "The absorption of a small sphere of it in water has no strong, clear peak between 0.5 and 5 eV, but rises to 44 μm² per μm³ by 5 eV. The sphere's plasmon needs ε₁ near −3.5 and a small ε₂.", "From 2.68 eV to 3.23 eV, ε₁ is negative for one polarisation and positive for another, and that is the widest of several such stretches. But to count as hyperbolic it has to be larger in size than ε₂ in both, and no such range is 0.05 eV wide. Within that stretch it comes nearest at 3.04 eV, where ε is 1.6 + 12i across c and −1.7 + 13i along c."]}, "run_times": {"this_property": ["r²SCAN single point with independent-particle optics (8 atoms, 676 k-points, 99 bands, k·p interpolation between the k-points): 65 s on 4 vCPUs (AMD EPYC)."]}}